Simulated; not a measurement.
{"formula": "CaNi2Sn2", "space_group": "I4/mmm", "property": "optical response and colour of a metal", "method": {"name": "r²SCAN", "program": "dft", "known_error": "In our tests on 21 metals, its reflectance near 633 nm missed the measured one by 4 percentage points in the median, but by 19 to 28 in copper, TiN and AuAl₂, and in an earlier test by 38 in VN."}, "notes": ["The spectrum is that of independent particles, without local fields or spin–orbit coupling. The free electrons' damping isn't calculated, but taken as 0.1 eV. The transitions between bands are smeared by 0.1 eV, and their lifetimes, which would smooth peaks and dips, are left out.", "A reflectance is a flat surface's at normal incidence, and the colour is that of its mirror reflection in daylight. They and ε are means over polarisations. The film is free-standing and has that mean ε, and the sunlight is AM1.5G. The sphere is far smaller than the wavelength, and a value for a range is a mean over photon energy. The dip is the lowest clear local minimum from 390 to 750 nm, and its place is only rough.", "The lowest plasmon is taken as the first energy at which ε₁ rises through zero with an ε₂ under 2, or under 5 if that zero is sharp. The strongest peak of energy loss can lie far higher. Over 8 eV ε₁ often grazes zero, so the plasmon can be many eV wide, and another zero could have counted. Its energy hasn't been tested against measurement."], "structure": {"cell": {"a": 4.356, "c": 10.7}, "sites": [["Ca", "2a", 0, 0, 0], ["Ni", "4d", 0, 0.5, 0.25], ["Sn", "4e", 0, 0, 0.3638]], "relaxed_in": "r²SCAN", "starting_structure": "a calculated one from the Open Quantum Materials Database"}, "values": {"unscreened_plasma_energy_of_free_electrons_eV": 5.26, "least_unscreened_plasma_energy_over_polarisations_eV": 5.18, "polarisation_of_plasmon_and_onset": "none, as they are those of the mean ε", "lowest_plasmon_eV": 13.68, "interband_onset_eV": null, "reflectance_percent": {"450 nm": 42, "550 nm": 41, "633 nm": 38, "650 nm": 39}, "permittivity_at_633_nm": {"ε1": 0.52, "ε2": 8.6}, "dip_in_reflectance": {"wavelength_nm": 630, "reflectance_percent": 38}, "interband_ε2": {"0.5 eV": 43, "0.75 eV": 25, "1 eV": 13, "1.25 eV": 11, "1.5 eV": 8.3, "2 eV": 8.7, "3 eV": 11, "5 eV": 6.8}, "colour_CIELAB": {"L*": 69, "a*": 0, "b*": -2, "C*": 2}, "sunlight_absorbed_by_an_opaque_piece_percent": 43, "daylight_through_a_10_nm_film_percent": 42, "width_of_hyperbolic_range_eV": 0.0, "absorption_of_a_small_sphere_in_water_um2_per_um3": {"400 to 700 nm": 21, "700 to 1350 nm": 11}, "mean_interband_ε2_from_800_to_2500_nm": 18}, "ground_state": {"method": "r²SCAN", "program": "dft", "energy_above_hull_meV_per_atom": 54, "magnetic_order": "none"}, "notes_on_the_results": {"notes": ["The free electrons' plasma energy is 5.26 eV (5.3 across c and 5.2 along c). The mean ε₁ first rises through zero at 1.92 eV, but with an ε₂ of 8.3 that is too damped to count as a plasmon. The lowest zero that is sharp, or has little loss, is the plasmon at 13.68 eV.", "Up to 8 eV, the mean ε₂ of the transitions between bands has a local peak of 11 at 2.8 eV. It is already over 1 at 0.3 eV, the lowest energy that is looked at, so no onset is given. A clear window, in which it stays under 1 just above the plasmon, is looked for only where the plasmon lies under 5 eV.", "At 633 nm, by axis, ε is −0.32 + 10i across c and 2.2 + 5.8i along c. Depending on the polarisation, it reflects 43% across c and 27% along c, a contrast of 16 points.", "Between 0.5 and 5 eV, a small sphere of it in water absorbs with its most prominent peak at 1.72 eV, where its cross-section for each volume is 24 μm² per μm³ and ε is −2.5 + 5.0i for the polarisation that absorbs most. By 5 eV that cross-section has risen further, to 68. The sphere's plasmon needs ε₁ near −3.5 and a small ε₂.", "From 1.84 eV to 2.38 eV, ε₁ is negative for one polarisation and positive for another, and that is the widest of several such stretches. But to count as hyperbolic it has to be larger in size than ε₂ in both, and no such range is 0.05 eV wide. Within that stretch it comes nearest at 1.88 eV, where ε is −1.4 + 9.5i across c and 0.90 + 5.4i along c.", "The remaining notes are on the crystal's structure and ground state.", "Another structure of this formula, one from Alexandria in space group C2/m, lies 31 meV per atom below the crystal."]}, "run_times": {"this_property": ["r²SCAN single point with independent-particle optics (5 atoms, 576 k-points, 84 bands, k·p interpolation between the k-points): 58 s on 4 vCPUs (Intel Xeon)."]}}